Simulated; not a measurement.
{"formula": "Ti2Ni2Rh2GaAl", "space_group": "P-4m2", "property": "Bader charges", "method": {"name": "r²SCAN, with Bader's analysis of the density", "program": "our DFT code", "known_error": "In our tests on over 100 crystals, our DFT code's and VASP's mean charges of an element differed by 0.01 e in the median, and by about 0.3 e at most, in perchlorates, where our DFT code's match a calculation with all the electrons."}, "notes": ["A Bader charge is not an oxidation state: in a salt it's usually smaller, and in an alloy it also counts how the atoms share the space.", "Our own script averages the atoms' charges, and gives any maximum of the density on a bond between two like atoms of a non-metal or metalloid to those atoms.", "Electrons between the atoms, as in an electride, count as an atom's unless the density has a maximum there."], "caution": "The crystal's structure or ground state is in some doubt; see the notes after the results.", "structure": {"cell": {"a": 3.918, "c": 6.936}, "sites": [["Ti", "1a", 0, 0, 0], ["Ti", "1c", 0.5, 0.5, 0.5], ["Ni", "2g", 0, 0.5, 0.2492], ["Rh", "2g", 0, 0.5, 0.7472], ["Ga", "1b", 0.5, 0.5, 0], ["Al", "1d", 0, 0, 0.5]], "relaxed_in": "r²SCAN", "starting_structure": "a calculated one from the Open Quantum Materials Database"}, "values": {"mean_charges_e": {"Ti": 1.44, "Ni": -0.69, "Rh": -1.61, "Ga": 0.1, "Al": 1.62}, "mean_basin_volumes_Å3": {"Ti": 9.3, "Ni": 14.0, "Rh": 19.9, "Ga": 13.0, "Al": 7.0}}, "ground_state": {"method": "r²SCAN", "program": "our DFT code", "energy_above_hull_meV_per_atom": 56, "magnetic_order": "none"}, "notes_on_the_results": {"notes": ["The remaining notes are on the crystal's structure and ground state.", "The crystal's relaxation moved far from the starting structure."]}, "run_times": {"this_property": ["Our DFT code, r²SCAN single point with Bader charges (8 atoms, 810 k-points): 40 s on 4 vCPUs (AMD EPYC)."]}}